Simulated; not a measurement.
{"formula": "RbTl2TmCl6", "space_group": "R-3", "property": "band gap", "method": {"name": "HSE06, without phonons or spin–orbit coupling, but for the values that name the coupling", "program": "Our DFT code (and our DFT code for the ground state's spin–orbit coupling)", "known_error": "In our tests on ten halides of Tl or Pb, HSE06 without spin–orbit coupling missed the measured gap by 0.3 eV on average, either way."}, "notes": ["Real 4f levels can lie within the gap, and absorb light below it.", "In our tests on five halides of Tl or Pb, HSE06's gap with the coupling was 0.4 to 1.0 eV narrower than the measured one.", "Coordinates of k are in the reciprocal axes of the conventional cell.", "The remaining notes are on the crystal's structure and ground state.", "Tm is calculated as trivalent, with its 4f electrons held in the core, so their moment and levels are left out. Its PAW file is pslibrary's, regenerated with an added f projector that was set by agreement with VASP.", "Tm's empty 4f level may really lie below the conduction band, and narrow the gap."], "caution": "The crystal's structure or ground state is in some doubt; see the notes after the results.", "values": {"band_gap_eV": 5.08, "gap_type": "direct", "valence_top_at": "zone-boundary point k = (0, 0, 1.5)", "conduction_bottom_at": "zone-boundary point k = (0, 0, 1.5)", "least_direct_gap_eV": 5.08, "band_gap_with_spin_orbit_eV": 4.8, "least_direct_gap_with_spin_orbit_eV": 4.8}, "structure": {"cell": {"a": 8.072, "c": 17.164}, "sites": [["Rb", "3a", 0, 0, 0], ["Tl", "6c", 0, 0, 0.2674], ["Tm", "3b", 0, 0, 0.5], ["Cl", "18f", 0.0301, 0.2731, 0.5886]], "relaxed_in": "r²SCAN+rVV10", "starting_structure": "a calculated one from the Alexandria database"}, "ground_state": {"method": "r²SCAN+rVV10", "program": "Our DFT code, and our DFT code for spin–orbit coupling", "energy_above_hull_meV_per_atom": 24, "band_gap_eV": 4.44, "band_gap_with_spin_orbit_eV": 4.15, "magnetic_order_without_4f_moments": "none"}, "notes_on_the_results": {"notes": ["The gap with spin–orbit coupling is HSE06's, less the 0.28 eV that the coupling takes from the gap in r²SCAN+rVV10 on this structure. That is only an estimate. The least direct gap with it is estimated in the same way. HSE06 itself wasn't run with the coupling, which the build that ran it can't add with 4f electrons in the core.", "The remaining notes are on the crystal's structure and ground state.", "The crystal's relaxation moved far from the starting structure.", "The crystal's relaxation began in space group R3 with 10 atoms in the primitive cell, and ended within 0.03 Å of the higher symmetry of space group R-3.", "The earlier builds can't add it with PAW files that hold 4f electrons in the core. The two runs' gaps are 4.15 eV with the coupling and 4.44 eV without it, and the gap that is given adds that change to the ground state's own."]}, "run_times": {"this_property": ["Our DFT code, HSE06 single point with band energies (10 atoms, 3×3×3 k-mesh, bands at 3 k-points): 50 s on 16 vCPUs (AMD EPYC)."]}}